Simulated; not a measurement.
{"title": "On LaF₃(0001), one La atom takes 2 I in exchange for the surface's halide", "sort": "ligand exchange", "process": "A model of a step in thermal atomic layer etching. Materials and reagents are varied systematically, so this pair needn't be a known or workable etch.", "surface": "LaF₃(0001). The reacting atom is one of the top La atoms, chosen for its low coordination. It starts with 9 F as neighbours, of which no F is terminal.", "notation": "Each energy is that of its equation's right side less the left, so it's negative where energy is released. What isn't in square brackets is a gas.", "series": [{"series": "On fluorides and fluorinated surfaces, a metal atom takes 2 I in exchange for the surface's halide", "what_changes": "the surface", "here": "LaF₃(0001)"}, {"series": "On LaF₃(0001), one La atom takes 2 of an anionic ligand in exchange for the surface's halide", "what_changes": "the ligand", "here": "I"}, {"series": "On LaF₃(0001), one La atom takes one I after another", "what_changes": "their number", "here": 2}], "method": {"slab": "The slab was cut from the crystal, at r²SCAN+rVV10's lattice, as a stoichiometric and nonpolar one whose ending the learned potential PET-MAD chose. Both its sides were relaxed in r²SCAN+rVV10 before its lowest atoms were held. For this record DFT relaxed all but the 24 held atoms of the slab's 108 (La₂₇F₈₁), in a periodic cell of 12.39 by 12.39 Å at 60° (1.33 nm²) that is 30 Å high.", "dft": "Plane-wave PAW DFT in our DFT code, with a cutoff of 570 eV (around which the plane waves fade out), the Γ point alone, Gaussian smearing of 0.02 eV and a dipole correction. Each gas is one molecule in a box, at the same cutoff. Structures were converged on r²SCAN+rVV10's own forces, to 0.03 eV/Å unless a doubt says otherwise, by our optimiser, in which a learned potential only chooses the next point. Each energy is then a single point with a search for lower electronic states, magnetic ones included. The values in HSE06-D3(BJ), rev-vdW-DF2, RPBE and ωB97M-V are such single points on r²SCAN+rVV10's structures, and not those methods' own minima or saddles. RPBE has no dispersion term, so can put a state that dispersion binds, as it does a large adsorbed molecule, far too high.", "search": "Each changed surface was searched with the potential PET-MAD-S 1.6, learned from r²SCAN without spin, with D3(BJ) added, in 144 to 480 relaxations from random starts, short hot dynamics, ligands placed anew and hops of anions. Only forms in which every ligand is whole and bonded to the reacting atom, and no other metal atom has moved by over 1.6 Å, were counted. Those counts include a deeper search, from new starts and with more moves of anions, for the surface with 2 I on its La atom and 2 F fewer and the surface without its La atom and 3 F. The vacancy was also searched without the limit on moves, which gained 0.1 eV at most. Molecules' shapes and spins were searched with the learned potential OrbMol-v2. DFT relaxed the lowest one or few of each, and its own lowest is given. A lower form may exist.", "crystal": "The bulk crystal is LaF₃ in the space group P-3c1, relaxed in r²SCAN+rVV10, with a 4×4×3 mesh of k-points."}, "known_errors": ["This sort missed our check against the temperatures at which chlorosilanes and TiCl₄ begin to etch fluoride powders, which tests only an order. Over 17 cases, the energy of an atom's whole removal from one flat face in r²SCAN+rVV10 put 28 of 38 like pairs (74%) in the measured order, where the mark was 75% and chance gives 50%. Those cases rest on seven slabs, and no other ligand or sort of surface was tested.", "A search with twice the effort and another seed led DFT to a form of one of the changed surfaces over 0.1 eV lower in 11 of 46 repeated cases (by up to 1.33 eV). Those repeats were made without any deeper search. On halides, slabs with 1.5 to 2.1 times the atoms changed 12 cases' energies by 0.076 eV on average (2.1% of their mean size), and by at most 0.22. VASP, on the same structures and where it found the same total moments, changed 26 cases' energies by 0.035 eV on average (1.3% of their mean size), and by at most 0.18. A finer k-mesh changed 24 cases' energies by 0.007 eV on average (0.2% of their mean size), and by at most 0.08.", "With two or more ligands on the atom, one search alone can miss a far lower form. ", "Molecules and crystals passed our check of the changes between like cases, against measured or tabulated enthalpies, which include the vibrations that these energies lack. r²SCAN+rVV10's mean errors, with their shares of the enthalpies' mean size, were 0.17 eV (5%) for 19 sublimations of halides, 0.10 eV (9%) for 13 gaseous dimers and adducts, 0.31 eV (33%) for 9 gas reactions that each exchange two to four F for Cl (half of it from InF₃ alone) and 0.33 eV (35%) for 4 reactions that form gaseous acetylacetonates. In the first two groups its values mostly lie above the enthalpies. On r²SCAN+rVV10's structures the four shares were 4, 8, 50 and 52% in HSE06-D3(BJ); 11, 10, 39 and 46% in rev-vdW-DF2; 43, 42, 41 and 53% in RPBE; 4, 5, 35 and 24% in ωB97M-V.", "Energies are electronic ones, extrapolated to no smearing, with no zero-point, thermal or entropy terms and no spin–orbit coupling. They hold for this slab and coverage, and the slab's size wasn't varied for this case.", "These are differences between minima. No barrier was calculated, nor any decomposition of the ligands, and each gas is the one written molecule, though some would condense or form larger ones."], "values": [{"quantity": "energy to take up the last ligand from its acid", "definition": "[the surface with 1 I on its La atom and 1 F fewer] + HI → [the surface with 2 I on its La atom and 2 F fewer] + HF", "eV": {"r²SCAN+rVV10": -0.13, "HSE06-D3(BJ)": -0.43, "rev-vdW-DF2": -0.03, "RPBE": 0.21, "ωB97M-V": -0.21}, "agreement": "The 4 methods with dispersion agree on the sign, and span 0.40 eV, at least twice the size of r²SCAN+rVV10's value. RPBE, without dispersion, has the opposite sign to r²SCAN+rVV10."}, {"quantity": "energy for the atom to leave with its ligands", "definition": "[the surface with 2 I on its La atom and 2 F fewer] → [the surface without its La atom and 3 F] + LaFI₂", "eV": {"r²SCAN+rVV10": 6.64, "HSE06-D3(BJ)": 6.59, "rev-vdW-DF2": 5.68, "RPBE": 2.88, "ωB97M-V": 7.0}, "agreement": "The 4 methods with dispersion agree on the sign, and span 1.32 eV, or 20% of r²SCAN+rVV10's value. RPBE, without dispersion, has the same sign as r²SCAN+rVV10."}, {"quantity": "energy for the atom to leave as its plain halide", "definition": "[the starting surface] → [the surface without its La atom and 3 F] + LaF₃", "eV": {"r²SCAN+rVV10": 6.3, "HSE06-D3(BJ)": 5.88, "rev-vdW-DF2": 5.32, "RPBE": 3.04, "ωB97M-V": 6.5}, "agreement": "The 4 methods with dispersion agree on the sign, and span 1.18 eV, or 19% of r²SCAN+rVV10's value. RPBE, without dispersion, has the same sign as r²SCAN+rVV10."}, {"quantity": "energy of the whole removal from this site", "definition": "[the starting surface] + 2 HI → [the surface without its La atom and 3 F] + LaFI₂ + 2 HF", "eV": {"r²SCAN+rVV10": 6.36, "HSE06-D3(BJ)": 5.74, "rev-vdW-DF2": 5.6, "RPBE": 3.27, "ωB97M-V": 6.56}, "agreement": "The 4 methods with dispersion agree on the sign, and span 0.96 eV, or 15% of r²SCAN+rVV10's value. RPBE, without dispersion, has the same sign as r²SCAN+rVV10."}, {"quantity": "energy of the whole removal from the bulk crystal", "definition": "[one La atom's share of the bulk crystal] + 2 HI → LaFI₂ + 2 HF", "eV": {"r²SCAN+rVV10": 4.62, "HSE06-D3(BJ)": 4.27, "rev-vdW-DF2": 4.21, "RPBE": 2.61, "ωB97M-V": 4.79}, "agreement": "The 4 methods with dispersion agree on the sign, and span 0.58 eV, or 13% of r²SCAN+rVV10's value. RPBE, without dispersion, has the same sign as r²SCAN+rVV10."}, {"quantity": "energy to take up the last ligand from another reagent", "definition": "[the surface with 1 I on its La atom and 1 F fewer] + SiI₄ → [the surface with 2 I on its La atom and 2 F fewer] + SiFI₃", "eV": {"r²SCAN+rVV10": -0.7, "HSE06-D3(BJ)": -0.8, "rev-vdW-DF2": -0.54, "RPBE": -0.27, "ωB97M-V": -0.78}, "agreement": "The 4 methods with dispersion agree on the sign, and span 0.26 eV, or 37% of r²SCAN+rVV10's value. RPBE, without dispersion, has the same sign as r²SCAN+rVV10."}, {"quantity": "energy of the whole removal from this site by that reagent", "definition": "[the starting surface] + 2 SiI₄ → [the surface without its La atom and 3 F] + LaFI₂ + 2 SiFI₃", "eV": {"r²SCAN+rVV10": 5.22, "HSE06-D3(BJ)": 4.99, "rev-vdW-DF2": 4.6, "RPBE": 2.31, "ωB97M-V": 5.41}, "agreement": "The 4 methods with dispersion agree on the sign, and span 0.81 eV, or 16% of r²SCAN+rVV10's value. RPBE, without dispersion, has the same sign as r²SCAN+rVV10."}], "states": {"about": "All of these are r²SCAN+rVV10's, unless a key names another method. An atom's number is its place in the cell, and a bonded neighbour is any atom within about 1.3 times the sum of the covalent radii. A slab's gap and edges are those of the whole thin slab at its k-points, surface states and underside included, so they aren't the material's own. Where a molecule has no bound empty level, its LUMO is a state of its box. The dipole is the whole cell's, and is positive where its positive end is on top. Numbers differ from state to state. Positions are those of the reacting atom, its ligands and their bonded neighbours, or of the atoms around a vacancy, with the vacuum along +z.", "each": [{"state": "the starting surface", "formula": "La₂₇F₈₁", "bonded_neighbours_Å": {"La27": "9 F at 2.37 to 2.97"}, "bonds_that_tie_it_to_the_surface_Å": {"La27": [2.37, 2.41, 2.42, 2.43, 2.48, 2.49, 2.51, 2.59, 2.97]}, "bader_charges_e": {"La27": 2.39}, "gap_eV": {"r²SCAN+rVV10": 6.93, "HSE06-D3(BJ)": 9.03}, "band_edges_from_the_vacuum_eV": {"r²SCAN+rVV10": {"highest_filled": -8.97, "lowest_empty": -2.04}, "HSE06-D3(BJ)": {"highest_filled": -10.04, "lowest_empty": -1.01}}, "dipole_e_Å": 0.01, "positions_Å": "La27 4.07 2.27 14.47; F65 6.55 1.16 13.26; F75 4.26 2.13 12.07; F83 3.93 4.47 13.26; F84 1.91 1.52 13.26; F85 4.13 0.00 13.67; F86 2.06 3.58 15.10; F87 6.19 3.58 14.66; F98 5.65 0.96 15.67; F99 2.54 0.83 15.67"}, {"state": "the surface with 1 I on its La atom and 1 F fewer", "formula": "La₂₇IF₈₀", "other_starts_relaxed_by_dft_lie_higher_by_eV": [0.0, 0.11], "bonded_neighbours_Å": {"La27": "8 F at 2.41 to 2.84, I108 3.30"}, "bonds_that_tie_it_to_the_surface_Å": {"La27": [2.41, 2.42, 2.43, 2.44, 2.44, 2.49, 2.58, 2.84]}, "ligands'_bonds_to_metal_atoms_Å": ["I: I108–La7 3.46, I108–La19 3.45, I108–La27 3.30"], "rise_from_its_starting_place_Å": 0.01, "bader_charges_e": {"La27": 2.34, "I108": -0.67}, "gap_eV": {"r²SCAN+rVV10": 4.7, "HSE06-D3(BJ)": 6.27}, "dipole_e_Å": -0.23}, {"state": "the surface with 2 I on its La atom and 2 F fewer", "formula": "La₂₇I₂F₇₉", "other_starts_relaxed_by_dft_lie_higher_by_eV": [0.0, 0.05], "bonded_neighbours_Å": {"La27": "8 F at 2.40 to 3.01, I107 3.30, I108 3.56"}, "bonds_that_tie_it_to_the_surface_Å": {"La27": [2.4, 2.42, 2.43, 2.43, 2.43, 2.49, 2.82, 3.01]}, "ligands'_bonds_to_metal_atoms_Å": ["I: I107–La7 3.50, I107–La19 3.43, I107–La27 3.30", "I: I108–La14 3.28, I108–La15 3.40, I108–La27 3.56"], "rise_from_its_starting_place_Å": 0.02, "bader_charges_e": {"La27": 2.31, "I107": -0.67, "I108": -0.67, "sum over the ligands": -1.34}, "gap_eV": {"r²SCAN+rVV10": 4.18, "HSE06-D3(BJ)": 5.77}, "band_edges_from_the_vacuum_eV": {"r²SCAN+rVV10": {"highest_filled": -6.91, "lowest_empty": -2.73}, "HSE06-D3(BJ)": {"highest_filled": -7.31, "lowest_empty": -1.54}}, "dipole_e_Å": -0.42, "positions_Å": "La7 6.07 -1.19 14.49; La14 2.14 -1.32 14.53; La15 -0.05 2.46 14.51; La19 8.36 2.28 14.50; La27 4.06 2.53 14.49; F65 6.47 1.07 13.41; F75 4.30 2.12 12.10; F83 3.83 4.51 13.16; F84 2.01 1.65 13.37; F85 2.03 3.74 15.05; F86 6.22 3.61 14.22; F90 4.32 5.13 15.55; F97 4.07 0.13 14.13; I107 6.04 1.38 16.87; I108 1.91 0.97 16.86"}, {"state": "HI", "formula": "HI", "bonded_neighbours_Å": {"H1": "I2 1.61"}, "bader_charges_e": {"H1": -0.06, "I2": 0.06}}, {"state": "HF", "formula": "HF", "bonded_neighbours_Å": {"H1": "F2 0.92"}, "bader_charges_e": {"H1": 0.72, "F2": -0.72}}, {"state": "the surface without its La atom and 3 F", "formula": "La₂₆F₇₈", "other_starts_relaxed_by_dft_lie_higher_by_eV": [0.05, 0.15], "bonded_neighbours_Å": {"F82": "La15 2.37, La26 2.47, La14 2.67", "F73": "La25 2.37, La26 2.58, La24 2.66", "F81": "La5 2.45, La24 2.46, La22 2.61", "F94": "La7 2.43, La19 2.55, La25 2.61", "F84": "La19 2.33, La22 2.37", "F83": "La7 2.31, La14 2.42", "F95": "La14 2.32, La15 2.37", "La15": "8 F at 2.37 to 2.96"}, "gap_eV": {"r²SCAN+rVV10": 6.39, "HSE06-D3(BJ)": 8.53}, "dipole_e_Å": 0.2, "positions_Å": "La15 0.14 2.26 14.46; F73 4.30 2.24 11.92; F81 4.04 4.77 13.41; F82 2.01 1.29 13.35; F83 4.10 -0.75 15.29; F84 -5.83 3.83 15.07; F94 6.53 1.07 13.49; F95 1.17 0.60 15.81"}, {"state": "LaFI₂", "formula": "LaI₂F", "bonded_neighbours_Å": {"La1": "F2 2.05, I3 2.99, I4 2.99"}, "bader_charges_e": {"La1": 2.03, "F2": -0.7, "I3": -0.66, "I4": -0.66}, "homo_lumo_gap_eV": {"r²SCAN+rVV10": 3.69, "HSE06-D3(BJ)": 4.2}, "positions_Å": "La1 8.71 8.63 8.74; F2 9.33 9.42 10.54; I3 8.62 10.54 6.45; I4 6.66 6.47 8.91"}, {"state": "LaF₃", "formula": "LaF₃", "bonded_neighbours_Å": {"La1": "F2 2.10, F3 2.10, F4 2.10"}, "bader_charges_e": {"La1": 2.24, "F4": -0.75}}, {"state": "SiI₄", "formula": "SiI₄", "bonded_neighbours_Å": {"Si1": "I5 2.44, I3 2.44, I2 2.44, I4 2.44"}, "bader_charges_e": {"Si1": 2.04, "I5": -0.51}}, {"state": "SiFI₃", "formula": "SiI₃F", "bonded_neighbours_Å": {"Si1": "F2 1.58, I5 2.42, I3 2.42, I4 2.42"}, "bader_charges_e": {"Si1": 2.5, "F2": -0.87, "I5": -0.54}}]}, "run_times": ["r²SCAN+rVV10 relaxation in our DFT code, with the learned potential PET-MAD choosing the steps, 13 runs (104 to 108 atoms): 36 to 191 s each on 16 vCPUs (AMD EPYC, Intel Xeon).", "r²SCAN+rVV10 single point in our DFT code, with a search for lower electronic states, 13 runs (104 to 108 atoms): 54 to 164 s each on 16 vCPUs (AMD EPYC, Intel Xeon).", "search for low forms with the learned potential PET-MAD and D3(BJ), 7 runs (104 to 108 atoms): 862 to 3,701 s each on 16 vCPUs (AMD EPYC, Intel Xeon).", "search for low forms with the learned potential PET-MAD and D3(BJ) (108 atoms): 1,878 s on 32 vCPUs (AMD EPYC).", "rev-vdW-DF2 single point in our DFT code, with a search for lower electronic states, 5 runs (104 to 108 atoms): 42 to 53 s each on 16 vCPUs (AMD EPYC).", "RPBE single point in our DFT code, with a search for lower electronic states, 5 runs (104 to 108 atoms): 34 to 49 s each on 16 vCPUs (AMD EPYC).", "HSE06-D3(BJ) single point in our DFT code, with a search for lower electronic states, 2 runs (104 to 108 atoms): 15 to 16 s each on one H100.", "ωB97M-V single point in our DFT code, with a search for lower electronic states, 3 runs (104 to 108 atoms): 33 to 36 s each on one H200.", "HSE06-D3(BJ) single point in our DFT code, with a search for lower electronic states, 2 runs (108 atoms): 590 to 634 s each on 16 vCPUs (Intel Xeon).", "ωB97M-V single point in our DFT code, with a search for lower electronic states, 2 runs (108 atoms): 1,585 to 2,226 s each on 16 vCPUs (Intel Xeon).", "search for a molecule's low forms with the learned potential OrbMol-v2, 6 runs (2 to 5 atoms): 9 to 17 s each on 8 vCPUs (AMD EPYC).", "r²SCAN+rVV10 relaxation of a molecule in our DFT code, with the learned potential OrbMol-v2 choosing the steps, 6 runs (2 to 5 atoms): 12 to 46 s each on 16 vCPUs (AMD EPYC, Intel Xeon).", "r²SCAN+rVV10 single point of a molecule in our DFT code, with a search for lower electronic states, 6 runs (2 to 5 atoms): 30 to 134 s each on 8 vCPUs (AMD EPYC, Intel Xeon).", "rev-vdW-DF2 single point of a molecule in our DFT code, with a search for lower electronic states, 6 runs (2 to 5 atoms): 18 to 87 s each on 8 vCPUs (AMD EPYC, Intel Xeon).", "RPBE single point of a molecule in our DFT code, with a search for lower electronic states, 6 runs (2 to 5 atoms): 9 to 49 s each on 8 vCPUs (AMD EPYC, Intel Xeon).", "HSE06-D3(BJ) single point of a molecule in our DFT code, with a search for lower electronic states, 3 runs (2 to 4 atoms): 19 to 27 s each on 8 vCPUs (AMD EPYC).", "ωB97M-V single point of a molecule in our DFT code, with a search for lower electronic states, 3 runs (2 to 4 atoms): 66 to 90 s each on 8 vCPUs (AMD EPYC).", "HSE06-D3(BJ) single point of a molecule in our DFT code, with a search for lower electronic states (4 atoms): 50 s on 16 vCPUs (AMD EPYC).", "ωB97M-V single point of a molecule in our DFT code, with a search for lower electronic states (4 atoms): 185 s on 16 vCPUs (Intel Xeon).", "HSE06-D3(BJ) single point in our DFT code, with a search for lower electronic states (104 atoms): 16 s on one H200.", "HSE06-D3(BJ) single point of a molecule in our DFT code, with a search for lower electronic states, 2 runs (5 atoms): 11 to 17 s each on one H200.", "ωB97M-V single point of a molecule in our DFT code, with a search for lower electronic states, 2 runs (5 atoms): 18 to 20 s each on one H200.", "r²SCAN+rVV10 single point of the bulk crystal in our DFT code, with a search for lower electronic states (24 atoms): 11 s on 16 vCPUs (AMD EPYC).", "rev-vdW-DF2 single point of the bulk crystal in our DFT code, with a search for lower electronic states (24 atoms): 9 s on 16 vCPUs (AMD EPYC).", "RPBE single point of the bulk crystal in our DFT code, with a search for lower electronic states (24 atoms): 9 s on 16 vCPUs (AMD EPYC).", "HSE06-D3(BJ) single point of the bulk crystal in our DFT code, with a search for lower electronic states (24 atoms): 364 s on 16 vCPUs (AMD EPYC).", "ωB97M-V single point of the bulk crystal in our DFT code, with a search for lower electronic states (24 atoms): 36 s on one H200."]}